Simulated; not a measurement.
{"formula": "Y7GaS5", "space_group": "Cmcm", "property": "electric field gradients and quadrupole couplings", "method": {"name": "r²SCAN", "program": "dft", "known_error": "In our tests on 74 crystals, 83 quadrupole couplings of various elements lay typically 10% from the measured ones, and within 25% four times in five, though small ones can be far off."}, "notes": ["The gradients are for atoms at rest. Vzz is the tensor's principal value of largest size. A coupling is the size of eQVzz/h, for the isotope's tabulated quadrupole moment Q (Stone, IAEA, INDC(NDS)-0833, 2021). A site's number counts its element's sites in the structure's order."], "caution": "Some of these results are doubtful; see the notes after them.", "values": {"sites": {"Y1": {"Vzz_1e21_V_per_m2": -3.51, "asymmetry": 0.18}, "Y2": {"Vzz_1e21_V_per_m2": 1.97, "asymmetry": 0.27}, "Y3": {"Vzz_1e21_V_per_m2": -2.25, "asymmetry": 0.3}, "Y4": {"Vzz_1e21_V_per_m2": -1.87, "asymmetry": 0.11}, "Ga": {"Vzz_1e21_V_per_m2": -2.68, "asymmetry": 0.92, "Vzz_axis": "along b", "isotope": "69Ga", "quadrupole_coupling_size_MHz": 11.1, "highest_NQR_line_MHz": 6.28}, "S1": {"Vzz_1e21_V_per_m2": 1.04, "asymmetry": 0.19, "isotope": "33S", "quadrupole_coupling_size_MHz": 1.75, "highest_NQR_line_MHz": 0.88}, "S2": {"Vzz_1e21_V_per_m2": -0.48, "asymmetry": 0.1, "isotope": "33S", "quadrupole_coupling_size_MHz": 0.799, "highest_NQR_line_MHz": 0.4}, "S3": {"Vzz_1e21_V_per_m2": -0.94, "asymmetry": 0.17, "isotope": "33S", "quadrupole_coupling_size_MHz": 1.58, "highest_NQR_line_MHz": 0.794}}}, "structure": {"cell": {"a": 3.9, "b": 12.955, "c": 23.322}, "sites": [["Y", "4c", 0, 0.4738, 0.25], ["Y", "8f", 0, 0.0933, 0.612], ["Y", "8f", 0, 0.1826, 0.1763], ["Y", "8f", 0, 0.3619, 0.5361], ["Ga", "4c", 0, 0.8042, 0.25], ["S", "4a", 0, 0, 0], ["S", "8f", 0, 0.274, 0.0709], ["S", "8f", 0, 0.4534, 0.6405]], "relaxed_in": "r²SCAN", "starting_structure": "a guess, made by putting other elements into another crystal's structure, and relaxing or resizing it with learned potentials"}, "ground_state": {"method": "r²SCAN", "program": "dft", "energy_above_hull_meV_per_atom": 3, "magnetic_order": "none"}, "notes_on_the_results": {"notes": ["By Löwdin's projections, Ga's p orbital along the axis of Vzz holds 0.96 electrons, and the two across it 0.89 each on average. These counts move charge from anions to cations, so they compare only between sites with like neighbours, and to about 0.03 electron. In our tests an imbalance of under 0.2 electron followed the gradient poorly.", "At Y1, Y2, Y3, Y4, S1, S2 and S3, a coarser mesh of k-points may change the gradient by up to a quarter, or by 0.04 × 10²¹ V/m² where it is small.", "Where the asymmetry is near 1, Vzz's sign and axis say little."]}, "run_times": {"this_property": ["r²SCAN single point with electric field gradients, 2 runs (26 atoms): 18 s (96 k-points) and 35 s (216 k-points) on 16 vCPUs (AMD EPYC).", "r²SCAN single point (26 atoms, 216 k-points): 39 s on 16 vCPUs (AMD EPYC).", "Together these used 25 vCPU-minutes."]}}